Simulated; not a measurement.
{"fragment": "OH", "formula": "HO", "covered_by": "PhEt*, 2 in the cell, or 1.2 a nm²", "abbreviations": {"PhEt": "ethylbenzene, C8H10"}, "face": "Mo(321)", "about": "Part of a network of reactions for the thermal atomic layer deposition of Mo on itself. The slab was cut from the crystal at rev-vdW-DF2's lattice (a = 3.149 Å), and is 8.2 Å thick, with its lowest 45% of atoms held. It has narrow (110) terraces, between close-packed steps. In rev-vdW-DF2's tests of this slab with Cl, CO and an adatom, a finer k-mesh than the energies' moved an energy of adsorption by up to 0.02 eV (0.9%), a wider cell (where the site was the same) by 0.010 eV (0.5%), and more held layers by 0.007 eV (0.4%), where the percentages are of those energies' mean size.", "method": "Plane-wave PAW DFT in our DFT code. rev-vdW-DF2 made the structures and vibrations, from starts that learned potentials proposed, and r²SCAN+rVV10, optB88-vdW and RPBE are single points on those structures. optB88-vdW is close kin to rev-vdW-DF2, so their agreement shows little. RPBE has no dispersion, so it binds large fragments too weakly, to the slab and to each other. A star marks what is adsorbed. Energies are electronic, with no zero-point energy unless they say so. PET-MAD ran with D3 dispersion. The slab is Mo99, with its lowest 45 atoms held, in a cell of 1.67 nm² by 27.5 Å, with a dipole correction. Its k-mesh is 2×2 shifted for structures and 2×2 shifted for energies, which are extrapolated from a Gaussian smearing of 0.2 eV. Each energy had a search for lower electronic states. rev-vdW-DF2's also tested for a magnet, and the other methods have spin only where it found one. In a bond or a structure the slab's atoms are marked (s) and the layer's (l), and z is from the slab's highest atom under the layer alone. Atoms count as bonded within 1.22 times the sum of their covalent radii plus 0.1 Å, and hollows of different stacking aren't told apart. Wavenumbers are with the slab held still, so by the reduced mass the stretch of a bond to one of its atoms is too low, by up to about half where that atom is much the lighter. The layer is held still too, so the stretch of a heavy atom's bond to one of its light atoms can be several times too low. The layer's copies are spectators, and whatever the equation names is added to them. Every structure has that same count, which stay whole on the slab but are arranged anew, and its energy is taken against the layer alone, as its own search arranged it, which needn't be the lowest way. What is added can squeeze the spectators into the rest of a small cell, which can cost more than on a wide face at this coverage. Only a metal atom that is added, bare or in a complex, may bond to spectators, and not if one of its ligands is their like. Any other bond to one counts as another species, and so as another step. Whether such a layer would form, or last at a process's temperature, isn't tested here.", "the_layer_alone_in_rev-vdW-DF2": {"copies_by_their_bonds": {"C to 1 Mo (×2); C to 2 Mo (×4)": 1, "C to 1 Mo (×3); C to 2 Mo (×4); H to 1 Mo": 1}}, "known_errors": ["Against 9 binding energies of H, O and small molecules on Ru, Rh and Ir, derived from measurements, the mean absolute error was 0.33 eV (29% of the mean size) in rev-vdW-DF2, 0.49 (43%) in r²SCAN+rVV10, 0.33 (29%) in optB88-vdW and 0.29 (25%) in RPBE. In rev-vdW-DF2, all of them were too strong. RPBE's error is mostly that of NH₃ and two alkanes, which it binds too weakly or not at all. In rev-vdW-DF2, 7 differences between them of over 0.2 eV (0.61 on average) were 25% off, and 100% had the right sign. So rev-vdW-DF2 missed our pass mark (0.2 eV and 25%, with differences under 50% off and 85% right in sign). Trends between faces are barely tested. No measured case had a halogen, a precursor or a large ligand, or was on Mo or a compound.", "That check is of clean faces. Among spectators only two values were checked, water's binding among O on Ru and CO's barrier to burning among O on Rh (with 0.44 of a layer, against the measured 0.5), and the mean absolute error was 0.18 eV (20% of the mean size) in rev-vdW-DF2, 0.33 (37%) in r²SCAN+rVV10, 0.18 (21%) in optB88-vdW and 0.27 (30%) in RPBE. These are too few for a pass.", "A lower arrangement may exist. A fragment that is no step's reactant has seldom had such a start.", "Of 161 random states and tops on covered faces, a search twice as long from another seed found one lower by over 0.1 eV for 29 (18%), by 1.12 eV at most, and only a higher one for 25. It found one for 1 of the 2 that had none.", "In 14 random cases with no spin in the narrower cells, VASP's r²SCAN+rVV10 gave the saddles' heights over their two ends within 0.008 eV of this program's on average (1.0% of their mean size), and 0.04 eV at worst."], "search": "The learned potential PET-MAD relaxed 65 starts, and then 32 changes to the lowest. Some were set aside, as it bonded to a spectator (3 starts); a spectator broke up (1 start). Another learned potential relaxed the lowest again. DFT relaxed 4 of the proposed structures.", "reaction": "H2O(g) → OH* + 0.5 H2(g)", "its_energy_eV": {"covered": {"rev-vdW-DF2": -1.78, "r²SCAN+rVV10": -1.95, "optB88-vdW": -1.84, "RPBE": -1.42, "range": "0.53 eV, 30% of their mean size (0.17 eV without RPBE)", "signs": "agree"}, "clean": {"rev-vdW-DF2": -1.81, "r²SCAN+rVV10": -1.99, "optB88-vdW": -1.86, "RPBE": -1.45}}, "rise_from_the_clean_face_eV": {"rev-vdW-DF2": 0.03, "r²SCAN+rVV10": 0.04, "optB88-vdW": 0.02, "RPBE": 0.03, "range": "0.02 eV, of values near zero (0.02 eV without RPBE)", "signs": "too near zero to tell"}, "in_rev-vdW-DF2": {"bonded": "O to 2 Mo", "bonded_on_the_clean_face": "O to 2 Mo", "bonds_to_the_slab_Å": {"O1–Mo(s)": [2.12, 2.13]}, "own_bonds_Å": {"O1–H2": 0.97}, "bader_charge_e": -0.63, "bader_charges_e": {"O1": -1.18, "H2": 0.55}, "work_function_eV": {"the_layer_alone": 3.6, "with_it": 3.51}, "wavenumbers_cm-1": "122 273 420 491 659 3632", "to_the_nearest_spectators_Å": ["O1–H(l) 3.54", "O1–H(l) 3.72"], "structure_Å": "O1 0.00 0.00 1.55; H2 0.34 -0.62 2.23; Mo(s) -1.16 -0.84 -0.02; Mo(s) 1.29 0.48 -0.06; H(l) 2.77 2.19 1.88; H(l) 0.60 3.67 1.56"}, "notes": ["Some of the clean face's values are from a cell of another width."], "run_times": ["a search for a fragment's layers with the learned potential PET-MAD (225 atoms): 5,498 s on 16 vCPUs (AMD EPYC).", "anneals by molecular dynamics, and relaxations with a learned potential, and not DFT (135 atoms): 91 s on one shared H100.", "relaxations with a learned potential, and not DFT, 2 runs (135 to 137 atoms): 1 to 2 s each on one shared H100.", "rev-vdW-DF2 relaxation of a slab in our DFT code, 9 runs (135 to 137 atoms): 305 to 758 s each on 16 vCPUs (AMD EPYC, Intel Xeon).", "rev-vdW-DF2 single point on a slab in our DFT code, with a search for lower electronic states, 3 runs (135 to 137 atoms): 79 to 937 s each on 16 vCPUs (AMD EPYC, Intel Xeon).", "a search for a fragment's poses with the learned potential PET-MAD (101 atoms): 204 s on 16 vCPUs (Intel Xeon).", "a search for a fragment's poses among spectators with the learned potential PET-MAD (137 atoms): 392 s on 16 vCPUs (Intel Xeon).", "r²SCAN+rVV10 single point on a slab in our DFT code, with a search for lower electronic states, 2 runs (135 to 137 atoms): 502 to 631 s each on 16 vCPUs (AMD EPYC, Intel Xeon).", "optB88-vdW single point on a slab in our DFT code, with a search for lower electronic states, 2 runs (135 to 137 atoms): 66 to 86 s each on 16 vCPUs (AMD EPYC).", "RPBE single point on a slab in our DFT code, with a search for lower electronic states, 2 runs (135 to 137 atoms): 60 to 68 s each on 16 vCPUs (AMD EPYC).", "rev-vdW-DF2 force constants of an adsorbate by finite differences in our DFT code (137 atoms): 489 s on 16 vCPUs (AMD EPYC)."]}